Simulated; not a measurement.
{"formula": "Sc4Te5S", "space_group": "C2/m", "property": "lattice thermal conductivity", "of": {"temperature_K": 600}, "method": {"name": "the phonons' Boltzmann equation with three-phonon, four-phonon and isotope scattering but none by electrons, and wave-like tunnelling between branches, on forces from r²SCAN+rVV10", "program": "The DFT code, phono3py 4.13 and FourPhonon 1.3, with our own scripts for the force constants", "known_error": "In our test on six metals, against the lattice's part in published calculations that have the electrons' scattering, three came within 15% and three were about 2 to 4 times too high, and four carbides and nitrides that we checked for their high values were 4 to 9 times too high."}, "notes": ["The crystal is taken as perfectly ordered, and any mixing of its elements on one kind of site, as in a solid solution, would usually lower the conductivity, and greatly if their masses differ widely.", "The conductivity is a mean over directions, for the perfect lattice as it is at 0 K, whether or not that survives to this temperature.", "The force constants were fitted to the forces in 142 randomly displaced supercells, without the long-range forces of Born charges, which need a gap.", "The strongest bonds set the cubic forces' share, which says little of a loosely held atom.", "The carriers' medians are weighted by the heat that each mode carries, and that of the free path needn't be the product of the other two. These medians follow whichever modes still carry the heat, so more scattering can raise them.", "The carriers' speed along a direction is only its part that way, and the figures that name no direction are of the mean.", "Branches are counted from the lowest at each wavevector.", "The phonons' mesh has 918 wavevectors, and a listed mode's share of the heat is that of all its equivalent wavevectors together. The modes nearest Γ also stand for the longer waves that the mesh misses, so their shares, and those of the lowest frequencies, depend on the mesh.", "Tunnelling between branches is in the conductivity, and is left out of the shares of the heat and of the medians.", "An element's sites are numbered in the order in which the structure lists them.", "The heat capacity and the diffusivity too are the vibrations' alone.", "The supercells' electrons are smeared by 0.2 eV, which weakens any anomaly that comes from the Fermi surface.", "Wavevectors q are in the reciprocal axes of the conventional cell.", "The values leave out spin–orbit coupling."], "caution": "Some of these results are doubtful; see the notes after them.", "structure": {"cell": {"a": 17.528, "b": 3.977, "c": 8.124, "beta": 102.8}, "sites": [["Sc", "4i", 0.1618, 0, 0.5834], ["Sc", "4i", 0.4986, 0, 0.2582], ["Te", "2a", 0, 0, 0], ["Te", "4i", 0.3338, 0, 0.6741], ["Te", "4i", 0.3352, 0, 0.1658], ["S", "2c", 0, 0, 0.5]], "relaxed_in": "r²SCAN+rVV10", "starting_structure": "a calculated one from the Alexandria database"}, "values": {"conductivity_W_per_m_K": 1.2, "conductivity_by_axis_W_per_m_K": {"a": 1.1, "b": 1.8, "c": 0.85}, "isotopically_pure_conductivity_W_per_m_K": 1.2, "conductivity_in_100_nm_grains_W_per_m_K": 0.99, "conductivity_by_axis_within_one_100_nm_grain_W_per_m_K": {"a": 0.85, "b": 1.5, "c": 0.64}, "frequency_below_which_heat_is_carried_in_100_nm_grains_cm-1": {"50%": 47, "90%": 103}, "percent_of_heat_by_the_lowest_three_branches_in_100_nm_grains": 65, "lattice_thermal_diffusivity_mm2_per_s": 0.84, "isochoric_heat_capacity_MJ_per_m3_K": 1.48, "heat_carriers": {"median_free_path_nm": 12, "median_speed_km_per_s": 1.8, "median_lifetime_ps": 7.1, "percent_of_heat_capacity_that_carries_half_the_heat": 1.2}, "heat_carriers_along_the_best_direction": {"median_speed_km_per_s": 1.3, "median_lifetime_ps": 5.8, "percent_of_heat_capacity_that_carries_half_the_heat": 2.3}, "heat_carriers_along_the_worst_direction": {"median_speed_km_per_s": 1.4, "median_lifetime_ps": 12, "percent_of_heat_capacity_that_carries_half_the_heat": 0.25}, "frequency_below_which_heat_is_carried_cm-1": {"50%": 39, "90%": 83}, "percent_of_heat_by_frequency_cm-1": {"0 to 20": 21, "20 to 40": 29, "40 to 60": 21, "60 to 80": 17, "80 to 100": 3, "100 to 120": 2, "120 to 140": 0, "140 to 160": 0, "160 to 180": 1, "over 180": 4}, "percent_of_heat_by_branch": {"1": 26, "2": 26, "3": 21, "4": 6, "5": 6, "6": 3, "7 to 30": 12}, "modes_that_carry_the_most_heat": [{"branch": 2, "at": "q = (1/3, 0, 0)", "equivalent_wavevectors": 2, "frequency_cm-1": 15, "speed_km_per_s": 2.2, "lifetime_ps": 98, "percent_of_heat": 3.2}, {"branch": 2, "at": "q = (0, 1/17, 1/9)", "equivalent_wavevectors": 4, "frequency_cm-1": 16, "speed_km_per_s": 2.2, "lifetime_ps": 74, "percent_of_heat": 3.1}, {"branch": 1, "at": "q = (0, 1/17, 1/9)", "equivalent_wavevectors": 4, "frequency_cm-1": 15, "speed_km_per_s": 2.2, "lifetime_ps": 70, "percent_of_heat": 2.9}, {"branch": 1, "at": "q = (1/3, 0, 0)", "equivalent_wavevectors": 2, "frequency_cm-1": 14, "speed_km_per_s": 2.1, "lifetime_ps": 94, "percent_of_heat": 2.7}, {"branch": 1, "at": "q = (0, 0, 1/9)", "equivalent_wavevectors": 2, "frequency_cm-1": 10, "speed_km_per_s": 2.1, "lifetime_ps": 120, "percent_of_heat": 2.3}, {"branch": 3, "at": "q = (1/3, 1/17, 0)", "equivalent_wavevectors": 4, "frequency_cm-1": 32, "speed_km_per_s": 3.6, "lifetime_ps": 13, "percent_of_heat": 1.7}, {"branch": 1, "at": "q = (1/3, 1/17, 1/9)", "equivalent_wavevectors": 4, "frequency_cm-1": 22, "speed_km_per_s": 2.1, "lifetime_ps": 44, "percent_of_heat": 1.6}, {"branch": 3, "at": "q = (0, 1/17, 0)", "equivalent_wavevectors": 2, "frequency_cm-1": 19, "speed_km_per_s": 3.9, "lifetime_ps": 21, "percent_of_heat": 1.6}], "heat_capacity_weighted_anharmonic_linewidth_percent_of_frequency": 5.7, "that_linewidth_without_four_phonon_scattering_percent": 3.6, "cubic_forces_at_classical_thermal_displacements_percent_of_harmonic": 28, "four_phonon_percent_of_heat_carrying_phonons_scattering": 13, "tunnelling_percent_of_conductivity": 13}, "ground_state": {"method": "r²SCAN+rVV10", "program": "dft", "energy_above_hull_meV_per_atom": 108, "magnetic_order": "none"}, "notes_on_the_results": {"notes": ["In r²SCAN+rVV10 the crystal has no gap, or one of under 0.1 eV. Heat that electrons carry, which is most of a good metal's, is left out, and so is their scattering of phonons. In our test, InAs, InSb and black phosphorus, whose calculated gaps are under 0.1 eV, came within 13% of their measured conductivities. Cu, TiC and θ-TaN came within 15% of the lattice's part in published calculations that have that scattering, but W was 4 times as high. Al was about 2 to 3.5 times as high as published even without it. TiN, HfN, TaC and NbC, which were checked for their high values, were 4 to 9 times as high as published lattice parts.", "The conductivity would be 14% higher without four-phonon scattering, and unchanged in the relaxation-time approximation.", "Our own correction for the longest sound waves, which phono3py's mesh samples poorly, gives 10% of the conductivity.", "The grains' walls are taken to scatter every phonon. The conductivity in grains includes 0.16 W/(m K) of tunnelling, which was calculated again with the walls' scattering added to the modes' widths. The values by axis within one grain include tunnelling.", "Tunnelling isn't calculated again for the mean values without four-phonon scattering and with one isotope of each element, but is held at 0.16 W/(m K).", "By the fitted force constants, the lowest optical mode at Γ is 58 cm⁻¹, moving the atoms mostly along c, with 86% of its kinetic energy on Te (45% on Te2 and 41% on Te3) and 14% on Sc (14% on Sc1); and the lowest mode of the waves that double the cell, at q = (1, 0, 1/2), is 30 cm⁻¹, with 92% of its kinetic energy on Te (42% on Te1 and 26% on Te2). Under 40 cm⁻¹ the fit can be off by tens of cm⁻¹, and can hide a weak instability. A mode can be low because its atoms are heavy, so these shares needn't show which atom is held most loosely.", "At 600 K its phonons are strongly damped. Heat then also shifts their frequencies, which is left out, and can change the value by a third or more.", "A separate calculation of its harmonic spectrum, by frozen waves, found no imaginary mode at its own wavevectors."]}, "run_times": {"this_property": ["Drawing of randomly displaced supercells: 2 s on 4 vCPUs (AMD EPYC).", "r²SCAN+rVV10 single point, 146 runs: from 13 s (30 atoms, 18 k-points) to 74 s (50 atoms, 40 k-points) on 16 vCPUs (AMD EPYC), summing to 68 min.", "phono3py and FourPhonon, phonon Boltzmann transport with three-phonon scattering and randomly sampled four-phonon processes, after a fit of force constants to given forces (10 atoms, 918 three-phonon q-points): 6.6 min on 16 vCPUs (AMD EPYC).", "Together these used 20 vCPU-hours."]}}